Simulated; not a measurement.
{"formula": "Hf3Si", "space_group": "Pm-3m", "property": "relaxed structure and formation energy", "method": {"name": "r²SCAN", "program": "dft", "known_error": "On alloys and other crystals with few anions or none in our tests, it missed measured formation enthalpies by 0.05 eV per atom and volumes by 1.5% on average. Its competing phases and elements may have used one too. Put on one zero, their energies agreed within 0.13 meV per atom in nine of ten, but about one magnetic run in fifty ended in another state."}, "notes": ["A learned potential took the relaxation's first steps, and DFT finished it. No distortion of lower symmetry was looked for, except any that an order of spins or orbitals brings, so the crystal may be unstable against one.", "The values with spin–orbit coupling rest on a further run, with no atom moved. All the others leave it out.", "The hull is built from a list of measured and predicted phases of these elements, in the same method. Most of those were relaxed by a learned potential and then loosely by DFT, which in a few left the potential's cell as it was.", "In our tests the cohesive energies of 22 transition metals missed by 0.4 eV per atom on average, and a compound carries its elements' errors in proportion.", "The states at the Fermi level are averaged over about 0.1 eV.", "The formation energy is relative to hcp Hf and diamond Si."], "structure": {"cell": {"a": 4.253}, "sites": [["Hf", "3c", 0, 0.5, 0.5], ["Si", "1a", 0, 0, 0]], "relaxed_in": "r²SCAN", "before_relaxation": {"source": "a guess, made by putting other elements into a known structure and scaling its cell", "space_group": "Pm-3m", "cell": {"a": 4.237}, "sites": [["Hf", "3c", 0, 0.5, 0.5], ["Si", "1a", 0, 0, 0]]}}, "values": {"formation_energy_eV_per_atom": -0.285, "energy_above_hull_meV_per_atom": 307, "cohesive_energy_eV_per_atom": 6.22, "band_gap_eV": 0.0, "states_at_fermi_level_per_eV_per_atom": 0.6, "unenhanced_sommerfeld_coefficient_mJ_per_K2_per_mol_of_atoms": 1.42, "density_g_per_cm3": 12.17, "volume_Å3_per_atom": 19.23, "magnetic_order": "none", "formation_energy_with_spin_orbit_eV_per_atom": -0.285, "band_gap_with_spin_orbit_eV": 0.0, "states_at_fermi_level_with_spin_orbit_per_eV_per_atom": 0.61, "dimensions_of_bonding": 3, "is_polar": false, "nearest_neighbours_Å": {"Hf–Hf": 3.01, "Hf–Si": 3.01}, "neighbours": {"Hf": "8 Hf at 3.01 Å and 4 Si at 3.01 Å [cuboctahedron]", "Si": "12 Hf at 3.01 Å [cuboctahedron]"}, "lowest_mixture_of_other_formulas": [{"formula": "Hf2Si", "space_group": "I4/mcm", "share_of_atoms": 0.75, "formation_energy_eV_per_atom": -0.789, "structure_is_from": "the Materials Project"}, {"formula": "Hf", "share_of_atoms": 0.25}], "energy_above_that_mixture_meV_per_atom": 307}, "notes_on_the_results": {"notes": ["Another structure of this formula, one built by analogy with a form of Hf₃Ge, in space group P4_2/n, lies 268 meV per atom below the crystal. That structure has a formation energy of −0.553 eV per atom and 19.8 Å³ per atom, and is listed with 32 atoms in its primitive cell. On its own mesh of k-points, that structure's gap is zero in r²SCAN.", "No lower state came from starting with parallel spins."]}, "run_times": {"relaxation_and_ground_state": ["The learned potential PET-MAD, first guess at the structure, which DFT may not use (4 atoms): 9 s on 4 vCPUs (Intel Xeon).", "r²SCAN single point, 4 runs (4 atoms): from 6 s (500 k-points, light settings) to 10 s (128 k-points, spin-polarised) on 4 vCPUs (AMD EPYC), summing to 31 s.", "r²SCAN relaxation, 2 runs (4 atoms): 8 s (500 k-points, 5 steps) and 15 s (2,916 k-points, 4 steps) on 4 vCPUs (AMD EPYC).", "r²SCAN single point with band energies (4 atoms, 9×9×9 k-mesh, bands at 118 k-points): 9 s on 4 vCPUs (AMD EPYC).", "r²SCAN single point with density of states (4 atoms, 2,048 k-points): 11 s on 4 vCPUs (AMD EPYC).", "r²SCAN+SOC single point with density of states (4 atoms, 2,048 k-points): 12 s on 16 vCPUs (AMD EPYC).", "Together these used 8.7 vCPU-minutes."]}}